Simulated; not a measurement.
{"formula": "CaRh3", "space_group": "C2/m", "property": "Bader charges", "method": {"name": "r²SCAN, with Bader's analysis of the density", "program": "our DFT code", "known_error": "In our tests on over 100 crystals, our DFT code's and VASP's mean charges of an element differed by 0.01 e in the median, and by about 0.3 e at most, in perchlorates, where our DFT code's match a calculation with all the electrons."}, "notes": ["Sites are numbered by element in the order of the structure's list, and are given only where an element's atoms differ by 0.05 e or more.", "A Bader charge is not an oxidation state: in a salt it's usually smaller, and in an alloy it also counts how the atoms share the space.", "Our own script averages the atoms' charges, and gives any maximum of the density on a bond between two like atoms of a non-metal or metalloid to those atoms.", "Electrons between the atoms, as in an electride, count as an atom's unless the density has a maximum there."], "structure": {"cell": {"a": 9.082, "b": 5.273, "c": 9.164, "beta": 109.79}, "sites": [["Ca", "2a", 0, 0, 0], ["Ca", "4i", 0.14, 0, 0.419], ["Rh", "2d", 0, 0.5, 0.5], ["Rh", "4i", 0.3429, 0, 0.9986], ["Rh", "4i", 0.4148, 0, 0.7486], ["Rh", "8j", 0.1681, 0.2521, 0.7593]], "relaxed_in": "r²SCAN", "starting_structure": "a calculated one from the Alexandria database"}, "values": {"mean_charges_e": {"Ca": 1.37, "Rh": -0.46}, "charges_of_unlike_sites_e": {"Ca1": 1.42, "Ca2": 1.35, "Rh1": -0.66, "Rh2": -0.26, "Rh3": -0.5, "Rh4": -0.49}, "mean_basin_volumes_Å3": {"Ca": 12.7, "Rh": 18.7}}, "ground_state": {"method": "r²SCAN", "program": "our DFT code", "energy_above_hull_meV_per_atom": 51, "magnetic_order": "none"}, "run_times": {"this_property": ["Our DFT code, r²SCAN single point with Bader charges (12 atoms, 500 k-points): 17 s on 16 vCPUs (AMD EPYC)."]}}